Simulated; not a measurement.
{"formula": "LiV3O8", "space_group": "P2_1/m", "property": "relaxed structure and ground state", "method": {"name": "LDA", "program": "dft", "in_general": "The crystal is relaxed with density functional theory in a plane-wave PAW code, using LDA, the local density approximation, with spin. DFT starts from a learned potential's guess (PET-MAD or PET-OMat) where that lies near the starting structure, and from the starting structure too where the guess goes far. A few collinear magnetic orders are tried wherever a moment survives, and the relaxation keeps the starting symmetry unless such an order lowers it. All this is at 0 K, for perfectly ordered crystals, without zero-point energy, spin–orbit coupling, a Hubbard U or long-range dispersion forces.", "caveats": ["Its PAW files were made for PBE, and in tests two programs' LDA formation energies typically differed by 0.01 eV per atom, and by 0.02 in oxides."]}, "values": {"volume_Å3_per_atom": 10.61, "density_g_per_cm3": 3.75, "formation_energy_eV_per_atom": -2.592, "band_gap_eV": 1.59, "least_direct_gap_eV": 1.92, "magnetic_order": "none"}, "structure": {"cell": {"a": 6.497, "b": 3.515, "c": 11.49, "beta": 104}, "sites": [["Li", "2e", 0.1863, 0.25, 0.181], ["V", "2e", 0.6979, 0.25, 0.0392], ["V", "2e", 0.7296, 0.25, 0.3064], ["V", "2e", 0.8676, 0.25, 0.5814], ["O", "2e", 0.0534, 0.25, 0.4294], ["O", "2e", 0.1812, 0.25, 0.6753], ["O", "2e", 0.3919, 0.25, 0.9578], ["O", "2e", 0.5006, 0.25, 0.2158], ["O", "2e", 0.6633, 0.25, 0.4509], ["O", "2e", 0.7596, 0.25, 0.6921], ["O", "2e", 0.8281, 0.25, 0.9371], ["O", "2e", 0.8803, 0.25, 0.1752]], "relaxed_in": "LDA", "starting_structure": "a calculated one from the Materials Project", "before_relaxation": {"space_group": "P2_1/m", "cell": {"a": 6.658, "b": 3.557, "c": 11.718, "beta": 104.44}, "sites": [["Li", "2e", 0.1839, 0.25, 0.1822], ["V", "2e", 0.6966, 0.25, 0.0385], ["V", "2e", 0.7292, 0.25, 0.307], ["V", "2e", 0.8699, 0.25, 0.5809], ["O", "2e", 0.0508, 0.25, 0.4286], ["O", "2e", 0.1827, 0.25, 0.6751], ["O", "2e", 0.3929, 0.25, 0.9582], ["O", "2e", 0.5001, 0.25, 0.2186], ["O", "2e", 0.6666, 0.25, 0.4515], ["O", "2e", 0.764, 0.25, 0.691], ["O", "2e", 0.8253, 0.25, 0.9375], ["O", "2e", 0.8752, 0.25, 0.1745]]}}, "notes_on_the_results": {"notes": ["Relaxed LiV₃O₈: space group P2_1/m, 24 atoms in the primitive cell, 10.61 Å³ per atom, 3.75 g/cm³", "Neighbours: Li has 6 O at 1.97 to 2.26 Å [LiO₆ octahedron, uneven bonds, angles 76 to 105°]. V1 has 5 O at 1.60 to 1.98 Å [distorted VO₅ square pyramid; 1 more O at 2.65 Å]. V2 has 6 O (1 at 1.60, 4 at 1.81 to 1.99 and 1 at 2.23 Å) [VO₆ octahedron, uneven bonds, angles 73 to 107°]. V3 has 6 O (5 at 1.60 to 2.06 and 1 at 2.35 Å) [VO₆ octahedron, uneven bonds, angles 75 to 107°]. O1 has 4 V (2 at 1.84, 1 at 2.23 and 1 at 2.35 Å, the nearest two 145° apart). O2 and O3 have 3 V at 1.85 to 2.06 Å. O4 has 1 V at 1.60 Å and 1 Li at 1.98 Å. O5 has 2 V at 1.75 and 1.81 Å (119° apart). O6 and O7 have 1 V at 1.60 Å and 2 Li at 2.21 to 2.26 Å. O8 has 2 V at 1.72 and 1.99 Å and 1 Li at 1.97 Å. The shortest V–V distance is 3.03 Å, Li–V 3.20 Å and Li–Li 3.52 Å.", "Formation energy: −2.592 eV per atom, from bcc Li (space group Im-3m), bcc V (space group Im-3m) and O₂ molecules.", "Magnetism: no moments survive from a start with parallel spins.", "Band gap (LDA): 1.59 eV, indirect, from a point near k = (0.49, 0.45, −0.47) to the zone-boundary point k = (0.5, 0, 0). The least direct gap is 1.92 eV, at a point near k = (0.3, 0, −0.17). Here k is in the reciprocal axes of the conventional cell."]}, "run_times": {"this_calculation": ["The learned potential PET-OMat, first guess at the structure, which DFT may not use (24 atoms): 15 s on 4 vCPUs (AMD EPYC).", "LDA single point, 2 runs (24 atoms): 29 s (160 k-points) and 45 s (40 k-points, spin-polarised) on 4 vCPUs (AMD EPYC).", "LDA relaxation (24 atoms, 40 k-points, 9 steps): 19 s on 16 vCPUs (AMD EPYC).", "LDA single point with band energies (24 atoms, 40 k-points, bands at 101 k-points): 25 s on 16 vCPUs (Intel Xeon).", "LDA single point with band energies (24 atoms, 40 k-points, bands at 32 k-points): 16 s on 4 vCPUs (AMD EPYC).", "Together these used 19 vCPU-minutes."]}}